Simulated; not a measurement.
{"formula": "Zr2MnFe3", "space_group": "P6_3/mmc", "property": "plasma frequency and Fermi velocity", "method": {"name": "r²SCAN", "program": "The DFT code and BoltzTraP2 26.3.1", "known_error": "In our tests on 28 metals, its plasma frequencies missed the measured ones by 13% in the median and were mostly too high, most of all in the magnets Fe and FeSn, at 1.7 and 2.6 times the measured."}, "notes": ["BoltzTraP2 interpolated the bands from 105 irreducible k-points. The sums over the Fermi surface are at 300 K, without spin–orbit coupling. The plasma frequency is Drude's, unscreened. All electrons are taken to have one mean free path λ, which isn't calculated. Correlations that make electrons heavier are left out.", "These are the figures of the magnetic order that is given, and can change much with that order.", "The remaining notes are on the crystal's structure and ground state.", "r²SCAN puts the magnetic metals Cr, Fe and Co too low in energy beside many of their compounds, so one that has been made can seem unstable, most of all where that element is among its competing phases.", "r²SCAN can give a metal moments that are too large, or that the real one lacks, and can choose the wrong order."], "caution": "The crystal's structure or ground state is in some doubt; see the notes after the results.", "values": {"plasma_frequency_eV": 2.52, "rms_fermi_velocity_1e5_m_per_s": 3.17, "resistivity_times_mean_free_path_1e-16_ohm_m2": 26.2, "lowest_plasma_frequency_eV": 2.39, "highest_plasma_frequency_eV": 2.75, "resistivity_times_mean_free_path_along_best_axis_1e-16_ohm_m2": 20.4, "resistivity_times_mean_free_path_along_worst_axis_1e-16_ohm_m2": 30.5, "spin_polarisation_of_current_percent": 27}, "structure": {"cell": {"a": 5.009, "c": 8.428}, "sites": [["Zr", "4f", "1/3", "2/3", 0.064], ["Mn", "2a", 0, 0, 0], ["Fe", "6h", 0.8326, 0.6652, 0.25]], "relaxed_in": "r²SCAN", "starting_structure": "a calculated one from the Alexandria database"}, "ground_state": {"method": "r²SCAN", "program": "dft", "energy_above_hull_meV_per_atom": 23, "magnetic_order": "ferrimagnetic"}, "notes_on_the_results": {"notes": ["The plasma frequency is 2.39 eV in the ab plane and 2.75 along c, with a root mean square of 2.52.", "The resistivity times λ is 30.5 × 10⁻¹⁶ Ω m² in the ab plane and 20.4 along c, with a harmonic mean of 26.2.", "The mean plasma frequency is 2.00 eV for the majority spin and 1.52 eV for the minority spin, which add in squares. In these sums the two spins have 0.19 and 0.18 states per eV and atom, with root-mean-square velocities of 3.52 and 2.75 × 10⁵ m/s. With one relaxation time, the current's spin polarisation is 27%, in favour of the majority spin.", "The remaining notes are on the crystal's structure and ground state.", "Another structure of this formula, one from the Materials Project in space group R-3m, lies 18 meV per atom below the crystal."]}, "run_times": {"this_property": ["r²SCAN single point with band energies, 3 runs (12 atoms, 600 k-points, spin-polarised): from 14 s (bands at 48 k-points) to 34 s (bands at 320 k-points) on 16 vCPUs (AMD EPYC), summing to 70 s.", "BoltzTraP2, band interpolation and Boltzmann transport, 2 runs (12 atoms): 5 s (17 bands, 48 irreducible k-points) and 5 s (18 bands, 105 irreducible k-points) on 4 vCPUs (AMD EPYC).", "Together these used 19 vCPU-minutes."]}}